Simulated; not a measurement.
{"material": "Ti₃Au on CdTe(001)", "family": "metallic compounds on III–V and II–VI semiconductors", "design": {"semiconductor": "CdTe", "face": "(001)", "contact": "Ti3Au"}, "name": "Ti₃Au on CdTe(001)", "semiconductor": "CdTe", "semiconductor_face": "(001)", "contact": "Ti3Au", "contact_structure": "relaxed from COD 1510314", "contact_space_group": "Pm-3n", "spin": "none, so any magnetic order is left out", "terminating_element": null, "segregated_element": null, "method": "Periodic cells of alternating semiconductor and contact, each with two interfaces and its own orientation of the contact, which takes the strain. The learned potential PET-MAD chose each cell's endings and arrangement. Our DFT code then relaxed all but the semiconductor's middle in r²SCAN (PAW, 480 eV). A barrier joins r²SCAN's Fermi level to the bulk's HSE06 band edges through the electrostatic potential in that middle, with spin–orbit coupling in the valence edge. It and the interface energy are means of the cell's two interfaces. The interface energy is against the bulk semiconductor and the strained contact, whose strain energy is the learned potential's, at the chemical potentials given, which are in the middle of any range that is left free, and against the pure element for any added atoms. That with no reservoir has each cell at the potentials that favour it least, of those that the two crystals allow. A relaxation has settled once its forces are under 0.12 eV/Å and the next step promises under 0.03 eV, or once they are under 0.35 eV/Å and two steps have gained under 0.03 eV.", "check_against_measurements": {"summary": "This method failed its comparison with measurements on such contacts. Against 47 published barriers of cleanly laid contacts on III–V crystals, nearly all pure metals and two on an antimony-covered face, it was 0.30 eV off (root mean square), and 0.19 eV too low on average. The difference between two contacts on one crystal was 0.22 eV off, which is worse than the 0.17 eV of predicting none, though the difference between two semiconductors under one metal did beat that. These compounds, the ordered alloys and interface energies are unchecked. So these values are this method's, and aren't known to be a real contact's.", "properties": {}}, "notes": ["with one cell, the barrier is that of the arrangement found, and another search could give a different one", "every interface is clean and at 0 K; the search lets the outer 3 to 4 Å of each crystal mix, which for a reactive metal can take up most or all of the contact, as that may be only 11 Å thick", "the search is short and can miss the lowest arrangement, and the barriers have no image lowering or band bending", "the k-mesh is shifted to leave out the zone's centre, so states at a band's very edge aren't sampled; a negative barrier means that the Fermi level lies in the band, and its size is rough", "VASP supplied the band edges' small steps from the k-mesh to the true extrema, and the spin–orbit shift", "the comparison with measurements above has no II–VI crystal; in a separate one, electron barriers on ZnS, ZnTe and CdTe were nearly 0.4 eV too low"], "caution": "Some of these results are doubtful; see the notes after them.", "electron_barrier_eV": 0.37, "hole_barrier_eV": 0.87, "hse06_band_gap_eV": 1.24, "interface_energy_J_per_m2": 0.55, "interface_energy_with_no_reservoir_J_per_m2": 0.94, "values_are": "means over the cells", "cells_without_a_result": 0, "barrier_standard_error_eV": 0.14, "barrier_standard_error_is": "from the 0.14 eV by which such a contact's cells usually scatter", "chemical_potentials_against_the_elements_eV": {"Cd": -0.57, "Te": -0.57, "Ti": -0.27, "Au": -0.8}, "cells": [{"contact_face": "(100)", "contact_strains_percent": [2.0, 2.0], "area_angstrom2": 107.6, "formula": "Au24Cd34Te41Ti77", "electron_barrier_eV": 0.37, "hole_barrier_eV": 0.87, "interface_energy_J_per_m2": 0.55, "rough_electron_barriers_at_the_semiconductors_upper_and_lower_faces_from_the_field_in_its_middle_eV": [0.28, 0.46], "k_mesh": [4, 4, 1], "largest_force_eV_per_angstrom": 0.082, "relaxation_settled": true, "thickest_mixed_layer_angstrom": 0.3, "contact_atoms": 101, "contact_atoms_over_3.6_angstrom_from_the_semiconductors": 68, "structure_from_the_learned_potential": {"lattice_angstrom": [[4.639, 9.278, 0.0], [-9.278, 4.639, 0.0], [0.913, -4.776, 40.208]], "species": ["Ti", "Ti", "Ti", "Ti", "Ti", "Au", "Au", "Ti", "Ti", "Ti", "Au", "Au", "Ti", "Ti", "Ti", "Ti", "Ti", "Ti", "Ti", "Ti", "Te", "Te", "Te", "Te", "Te", "Te", "Cd", "Cd", "Cd", "Cd", "Cd", "Te", "Te", "Te", "Te", "Te", "Cd", "Cd", "Cd", "Cd", "Cd", "Te", "Te", "Te", "Te", "Te", "Cd", "Cd", "Cd", "Cd", "Cd", "Te", "Te", "Te", "Te", "Te", "Cd", "Cd", "Cd", "Cd", "Cd", "Te", "Te", "Te", "Te", "Te", "Cd", "Cd", "Cd", "Cd", "Cd", "Te", "Te", "Te", "Te", "Te", "Cd", "Cd", "Cd", "Cd", "Cd", "Te", "Te", "Te", "Te", "Te", "Cd", "Cd", "Cd", "Cd", "Ti", "Te", "Te", "Te", "Te", "Te", "Ti", "Ti", "Ti", "Ti", "Ti", "Ti", "Au", "Ti", "Ti", "Ti", "Ti", "Ti", "Au", "Au", "Ti", "Au", "Ti", "Ti", "Ti", "Ti", "Au", "Au", "Au", "Au", "Ti", "Ti", "Ti", "Ti", "Ti", "Ti", "Ti", "Ti", "Ti", "Ti", "Ti", "Ti", "Ti", "Ti", "Ti", "Ti", "Au", "Au", "Au", "Au", "Ti", "Ti", "Ti", "Ti", "Ti", "Ti", "Ti", "Ti", "Au", "Au", "Au", "Au", "Ti", "Ti", "Ti", "Ti", "Ti", "Ti", "Ti", "Ti", "Ti", "Ti", "Ti", "Ti", "Ti", "Ti", "Ti", "Ti", "Au", "Au", "Au", "Au", "Ti", "Ti", "Ti", "Ti"], "cartesian_positions_angstrom": [[-2.921, 8.368, -15.346], [1.685, 6.068, -15.348], [-0.617, 1.414, -15.34], [-5.306, 3.758, -15.304], [-2.96, 5.482, -14.308], [-2.92, 2.656, -14.311], [-5.212, 9.627, -14.299], [-0.595, 4.348, -14.311], [-5.27, 12.485, -14.252], [-2.907, 11.291, -14.19], [-0.615, 7.24, -14.076], [-7.595, 4.921, -14.06], [-7.603, 7.775, -13.985], [1.678, 8.955, -13.968], [-5.234, 6.622, -13.966], [-0.637, 10.152, -13.945], [1.754, 5.974, -12.823], [-3.014, 8.309, -12.803], [-0.769, 1.4, -12.778], [-5.299, 3.727, -12.665], [-5.755, 8.56, -11.832], [1.218, 10.988, -11.794], [-0.001, 3.89, -11.73], [-3.543, 5.737, -11.708], [3.218, 8.062, -11.65], [-2.301, 10.681, -11.582], [-0.138, 8.011, -11.382], [-7.548, 5.202, -11.266], [-5.422, 4.428, -9.599], [-4.568, 9.267, -9.163], [-0.034, 4.543, -8.798], [-0.004, 7.22, -8.451], [-4.576, 11.811, -8.267], [0.005, 1.926, -8.213], [-4.654, 6.781, -8.014], [-0.021, 11.405, -8.226], [2.416, 6.987, -6.597], [-2.383, 2.32, -6.59], [-2.217, 6.974, -6.529], [-2.275, 11.598, -6.57], [-7.07, 6.955, -6.484], [2.32, 9.278, -4.92], [-2.32, 4.639, -4.92], [-2.32, 9.278, -4.92], [-6.959, 4.639, -4.92], [-6.959, 9.278, -4.92], [-4.639, 9.278, -3.28], [0.0, 0.0, -3.28], [0.0, 4.639, -3.28], [0.0, 9.278, -3.28], [-4.639, 4.639, -3.28], [-4.639, 11.598, -1.64], [0.0, 2.32, -1.64], [0.0, 6.959, -1.64], [0.0, 11.598, -1.64], [-4.639, 6.959, -1.64], [-2.32, 6.959, 0.0], [-2.32, 11.598, 0.0], [-6.959, 6.959, 0.0], [2.32, 6.959, 0.0], [-2.32, 2.32, 0.0], [-2.32, 9.278, 1.64], [-6.959, 4.639, 1.64], [-6.959, 9.278, 1.64], [2.32, 9.278, 1.64], [-2.32, 4.639, 1.64], [0.0, 4.639, 3.28], [0.0, 9.278, 3.28], [-4.639, 4.639, 3.28], [-4.639, 9.278, 3.28], [0.0, 0.0, 3.28], [0.0, 6.959, 4.92], [0.0, 11.598, 4.92], [-4.639, 6.959, 4.92], [-4.639, 11.598, 4.92], [0.0, 2.32, 4.92], [-6.968, 6.977, 6.592], [2.333, 6.872, 6.526], [-2.339, 2.3, 6.49], [-2.334, 7.097, 6.538], [-2.286, 11.595, 6.596], [-2.692, 4.631, 8.069], [2.736, 9.318, 8.148], [-6.832, 9.282, 8.224], [-2.429, 9.317, 8.264], [-6.752, 4.614, 8.397], [-0.138, 4.634, 9.024], [0.125, 8.896, 9.158], [-4.526, 4.837, 10.384], [-3.149, 12.59, 10.655], [2.678, 9.708, 10.962], [0.182, 2.342, 11.013], [-1.435, 6.53, 11.124], [2.621, 6.958, 11.157], [-4.672, 7.955, 11.158], [0.25, 11.12, 11.228], [-2.091, 3.592, 12.135], [0.405, 8.323, 12.212], [-6.664, 6.037, 12.259], [-4.351, 10.562, 12.333], [-3.743, 5.959, 13.227], [-2.576, 8.256, 13.319], [-3.159, 12.887, 13.427], [-4.903, 3.71, 13.396], [-0.291, 1.25, 13.548], [3.209, 8.268, 13.572], [-1.456, 10.524, 13.498], [0.811, 3.554, 13.604], [-0.781, 5.857, 13.643], [-5.645, 8.299, 13.654], [2.026, 5.942, 13.69], [1.566, 10.53, 13.659], [-2.055, 3.625, 14.722], [0.276, 8.248, 14.773], [-6.665, 5.904, 14.737], [-4.327, 10.57, 14.776], [2.613, 7.102, 16.068], [-2.032, 9.388, 15.973], [0.277, 2.44, 16.037], [-4.334, 4.791, 15.928], [2.619, 9.986, 16.055], [-2.027, 12.313, 15.934], [0.265, 5.352, 16.073], [-4.313, 7.647, 15.978], [0.27, 11.162, 15.988], [-4.341, 13.465, 16.015], [-2.065, 6.532, 15.986], [-6.655, 8.808, 16.082], [0.288, 8.25, 17.286], [-4.342, 10.571, 17.251], [-2.032, 3.607, 17.254], [-6.676, 5.919, 17.235], [3.204, 8.266, 18.58], [-1.458, 10.573, 18.479], [0.863, 3.604, 18.537], [-3.766, 5.943, 18.539], [1.446, 10.574, 18.538], [-3.183, 12.887, 18.523], [-0.885, 5.935, 18.546], [-5.495, 8.24, 18.543], [-0.292, 1.284, 18.574], [-4.926, 3.627, 18.463], [2.031, 5.931, 18.54], [-2.62, 8.244, 18.556], [0.285, 8.251, 19.804], [-4.347, 10.564, 19.802], [-2.037, 3.616, 19.8], [-6.66, 5.929, 19.794], [2.604, 7.081, 21.059], [-2.026, 9.422, 21.058], [0.296, 2.461, 21.069], [-4.355, 4.762, 21.044], [2.596, 10.004, 21.088], [-2.004, 12.295, 21.014], [0.295, 5.343, 21.041], [-4.353, 7.673, 21.099], [0.263, 11.162, 21.018], [-4.328, 13.464, 21.083], [-2.025, 6.507, 21.101], [-6.681, 8.831, 21.032], [0.278, 8.255, 22.335], [-4.344, 10.566, 22.343], [-2.023, 3.611, 22.346], [-6.672, 5.934, 22.345], [3.17, 8.226, 23.517], [-1.428, 10.603, 23.628], [0.892, 3.658, 23.625], [-3.778, 5.907, 23.54], [1.417, 10.581, 23.571], [-3.156, 12.87, 23.568], [-0.851, 5.927, 23.612], [-5.532, 8.265, 23.591], [-0.264, 1.34, 23.573], [-4.956, 3.556, 23.587], [1.988, 5.876, 23.588], [-2.587, 8.284, 23.573]]}, "structure_relaxed_in_r2scan": {"lattice_angstrom": [[4.639, 9.278, 0.0], [-9.278, 4.639, 0.0], [0.916, -4.772, 40.176]], "species": ["Ti", "Ti", "Ti", "Ti", "Ti", "Au", "Au", "Ti", "Ti", "Ti", "Au", "Au", "Ti", "Ti", "Ti", "Ti", "Ti", "Ti", "Ti", "Ti", "Te", "Te", "Te", "Te", "Te", "Te", "Cd", "Cd", "Cd", "Cd", "Cd", "Te", "Te", "Te", "Te", "Te", "Cd", "Cd", "Cd", "Cd", "Cd", "Te", "Te", "Te", "Te", "Te", "Cd", "Cd", "Cd", "Cd", "Cd", "Te", "Te", "Te", "Te", "Te", "Cd", "Cd", "Cd", "Cd", "Cd", "Te", "Te", "Te", "Te", "Te", "Cd", "Cd", "Cd", "Cd", "Cd", "Te", "Te", "Te", "Te", "Te", "Cd", "Cd", "Cd", "Cd", "Cd", "Te", "Te", "Te", "Te", "Te", "Cd", "Cd", "Cd", "Cd", "Ti", "Te", "Te", "Te", "Te", "Te", "Ti", "Ti", "Ti", "Ti", "Ti", "Ti", "Au", "Ti", "Ti", "Ti", "Ti", "Ti", "Au", "Au", "Ti", "Au", "Ti", "Ti", "Ti", "Ti", "Au", "Au", "Au", "Au", "Ti", "Ti", "Ti", "Ti", "Ti", "Ti", "Ti", "Ti", "Ti", "Ti", "Ti", "Ti", "Ti", "Ti", "Ti", "Ti", "Au", "Au", "Au", "Au", "Ti", "Ti", "Ti", "Ti", "Ti", "Ti", "Ti", "Ti", "Au", "Au", "Au", "Au", "Ti", "Ti", "Ti", "Ti", "Ti", "Ti", "Ti", "Ti", "Ti", "Ti", "Ti", "Ti", "Ti", "Ti", "Ti", "Ti", "Au", "Au", "Au", "Au", "Ti", "Ti", "Ti", "Ti"], "cartesian_positions_angstrom": [[-2.937, 8.382, -15.333], [1.702, 6.06, -15.334], [-0.629, 1.42, -15.336], [-5.29, 3.731, -15.304], [-2.972, 5.469, -14.326], [-2.922, 2.646, -14.303], [-5.228, 9.603, -14.289], [-0.617, 4.329, -14.305], [-5.271, 12.48, -14.263], [-2.936, 11.296, -14.203], [-0.627, 7.207, -14.116], [-7.601, 4.9, -14.119], [-7.613, 7.758, -14.002], [1.696, 8.957, -14.011], [-5.248, 6.616, -14.01], [-0.646, 10.136, -13.994], [1.764, 5.984, -12.85], [-3.014, 8.337, -12.839], [-0.776, 1.415, -12.802], [-5.308, 3.694, -12.701], [-5.771, 8.523, -11.82], [1.208, 10.964, -11.789], [-0.022, 3.895, -11.723], [-3.495, 5.717, -11.722], [3.242, 8.058, -11.659], [-2.335, 10.709, -11.601], [-0.135, 8.077, -11.454], [-7.399, 5.38, -11.383], [-5.461, 4.375, -9.629], [-4.553, 9.261, -9.166], [-0.034, 4.558, -8.792], [0.005, 7.234, -8.439], [-4.585, 11.808, -8.252], [-0.008, 1.939, -8.191], [-4.652, 6.766, -8.034], [-0.02, 11.387, -8.199], [2.411, 6.984, -6.602], [-2.382, 2.325, -6.585], [-2.225, 6.974, -6.547], [-2.287, 11.594, -6.572], [-7.056, 6.956, -6.5], [2.32, 9.278, -4.92], [-2.32, 4.639, -4.92], [-2.32, 9.278, -4.92], [-6.959, 4.639, -4.92], [-6.959, 9.278, -4.92], [-4.639, 9.278, -3.28], [0.0, 0.0, -3.28], [0.0, 4.639, -3.28], [0.0, 9.278, -3.28], [-4.639, 4.639, -3.28], [-4.639, 11.598, -1.64], [0.0, 2.32, -1.64], [0.0, 6.959, -1.64], [0.0, 11.598, -1.64], [-4.639, 6.959, -1.64], [-2.32, 6.959, 0.0], [-2.32, 11.598, 0.0], [-6.959, 6.959, 0.0], [2.32, 6.959, 0.0], [-2.32, 2.32, 0.0], [-2.32, 9.278, 1.64], [-6.959, 4.639, 1.64], [-6.959, 9.278, 1.64], [2.32, 9.278, 1.64], [-2.32, 4.639, 1.64], [0.0, 4.639, 3.28], [0.0, 9.278, 3.28], [-4.639, 4.639, 3.28], [-4.639, 9.278, 3.28], [0.0, 0.0, 3.28], [0.0, 6.959, 4.92], [0.0, 11.598, 4.92], [-4.639, 6.959, 4.92], [-4.639, 11.598, 4.92], [0.0, 2.32, 4.92], [-6.969, 6.977, 6.602], [2.328, 6.883, 6.532], [-2.34, 2.282, 6.507], [-2.336, 7.077, 6.547], [-2.282, 11.583, 6.625], [-2.686, 4.616, 8.07], [2.779, 9.304, 8.141], [-6.802, 9.288, 8.214], [-2.392, 9.289, 8.268], [-6.744, 4.614, 8.406], [-0.117, 4.622, 8.994], [0.177, 8.857, 9.176], [-4.504, 4.845, 10.458], [-3.074, 12.592, 10.73], [2.712, 9.69, 10.984], [0.172, 2.354, 11.009], [-1.427, 6.466, 11.145], [2.62, 6.956, 11.138], [-4.673, 7.991, 11.198], [0.278, 11.087, 11.241], [-2.11, 3.597, 12.197], [0.381, 8.307, 12.23], [-6.636, 6.06, 12.275], [-4.377, 10.574, 12.397], [-3.75, 5.978, 13.303], [-2.59, 8.256, 13.348], [-3.168, 12.885, 13.489], [-4.88, 3.738, 13.415], [-0.296, 1.284, 13.575], [3.152, 8.252, 13.586], [-1.462, 10.518, 13.507], [0.802, 3.568, 13.629], [-0.798, 5.882, 13.693], [-5.652, 8.307, 13.689], [2.002, 5.959, 13.706], [1.531, 10.56, 13.66], [-2.063, 3.636, 14.731], [0.263, 8.266, 14.784], [-6.674, 5.924, 14.715], [-4.339, 10.548, 14.789], [2.604, 7.096, 16.08], [-2.037, 9.411, 15.98], [0.277, 2.441, 16.049], [-4.348, 4.794, 15.935], [2.608, 9.986, 16.051], [-2.006, 12.321, 15.975], [0.275, 5.341, 16.096], [-4.328, 7.656, 16.024], [0.254, 11.17, 16.018], [-4.346, 13.47, 15.998], [-2.061, 6.537, 16.027], [-6.686, 8.817, 16.092], [0.29, 8.26, 17.286], [-4.352, 10.58, 17.259], [-2.042, 3.609, 17.25], [-6.673, 5.921, 17.235], [3.208, 8.271, 18.558], [-1.459, 10.574, 18.502], [0.861, 3.6, 18.56], [-3.773, 5.94, 18.503], [1.44, 10.581, 18.529], [-3.184, 12.891, 18.512], [-0.879, 5.932, 18.548], [-5.509, 8.249, 18.542], [-0.297, 1.279, 18.554], [-4.933, 3.628, 18.494], [2.032, 5.932, 18.559], [-2.617, 8.246, 18.516], [0.275, 8.256, 19.798], [-4.338, 10.564, 19.797], [-2.045, 3.623, 19.79], [-6.656, 5.928, 19.79], [2.607, 7.09, 21.043], [-2.033, 9.415, 21.047], [0.29, 2.458, 21.063], [-4.35, 4.774, 21.037], [2.601, 10.002, 21.053], [-2.019, 12.302, 21.024], [0.285, 5.344, 21.054], [-4.35, 7.674, 21.062], [0.268, 11.162, 21.022], [-4.333, 13.472, 21.052], [-2.033, 6.511, 21.064], [-6.681, 8.829, 21.052], [0.285, 8.26, 22.321], [-4.353, 10.576, 22.327], [-2.028, 3.611, 22.338], [-6.672, 5.932, 22.336], [3.181, 8.239, 23.494], [-1.429, 10.6, 23.58], [0.889, 3.651, 23.61], [-3.766, 5.917, 23.528], [1.431, 10.572, 23.54], [-3.173, 12.88, 23.548], [-0.866, 5.935, 23.576], [-5.516, 8.255, 23.56], [-0.272, 1.322, 23.544], [-4.953, 3.551, 23.537], [1.992, 5.881, 23.547], [-2.589, 8.265, 23.551]]}}], "notes_on_the_results": {"notes": ["in cell 1 the two interfaces together are rich in the semiconductor's anions, as the search could choose among a face's endings and add atoms; a real contact with fewer to draw on could have another barrier", "the search could add or remove atoms at the chemical potentials given, as if from a reservoir, and the interface energy includes what that gained; had the two crystals been their only source, with pure elements left over, the same cells would give 0.94 J/m², or less if those elements reacted in turn", "the calculated gap is 0.2 to 0.4 eV narrower than the measured one"]}, "run_times": ["structure search with the learned potential PET-MAD (176 atoms): 931 s on 16 vCPUs (Intel Xeon).", "r²SCAN relaxation in our DFT code (176 atoms): 255 s on 60 vCPUs (AMD EPYC).", "r²SCAN single point in our DFT code (176 atoms): 1,033 s on 60 vCPUs (AMD EPYC)."]}